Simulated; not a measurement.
{"formula": "Fe2SiO4", "space_group": "Pnma", "property": "relaxed structure and ground state", "method": {"name": "PBE+U (U = 3.5 eV on Fe)", "program": "dft", "in_general": "The crystal is relaxed with density functional theory in a plane-wave PAW code, using PBE+U, with spin. That is PBE, a GGA functional, with Dudarev's U of 2.4 eV on V, 2.8 eV on Cr, 3.9 eV on Mn, 3.5 eV on Fe, 3.32 eV on Co, 6.2 eV on Ni, 4.38 eV on Mo and 6.2 eV on W. DFT starts from a learned potential's guess (PET-MAD or PET-OMat) where that lies near the starting structure, and from the starting structure too where the guess goes far. A few collinear magnetic orders are tried wherever a moment survives, and the relaxation keeps the starting symmetry unless such an order, or an order of the orbitals, lowers it. All this is at 0 K, for perfectly ordered crystals, without zero-point energy, spin–orbit coupling or long-range dispersion forces. Each U acts on the metal's d orbitals, made orthogonal to its neighbours' orbitals. The values are those that Wang et al. use (2021, Sci. Rep. 11, 15496), but we refitted V's, Cr's and Fe's to measured enthalpies, since theirs act on other orbitals and are too strong on these. With a U the d electrons can settle in several states. So where a magnetic ion's electrons have a choice of orbitals, or a magnet has little or no gap, the DFT code searches for the lowest state within the cell. Where its orbitals have less symmetry than the crystal, the atoms are free to follow.", "caveats": ["The reference energies of O₂, F₂, Cl₂ and each metal with a U, and most values of U, were fitted to measured formation enthalpies, which may have included this crystal's."]}, "caution": "Some of these results are doubtful; see the notes after them.", "values": {"volume_Å3_per_atom": 11.47, "density_g_per_cm3": 4.21, "formation_energy_eV_per_atom": -2.235, "band_gap_eV": 2.51, "least_direct_gap_eV": 2.58, "magnetic_order": "antiferromagnetic", "net_spin_moment_μB_per_formula_unit": 0.0, "largest_atomic_spin_moment_μB": 3.46}, "structure": {"cell": {"a": 10.674, "b": 6.162, "c": 4.883}, "sites": [["Fe", "4a", 0, 0, 0], ["Fe", "4c", 0.2194, 0.25, 0.4852], ["Si", "4c", 0.4027, 0.25, 0.9299], ["O", "4c", 0.0456, 0.25, 0.71], ["O", "4c", 0.4081, 0.25, 0.2662], ["O", "8d", 0.1658, 0.5363, 0.2909]], "relaxed_in": "PBE+U (U = 3.5 eV on Fe)", "starting_structure": "a measured one from the Crystallography Open Database", "before_relaxation": {"space_group": "Pnma", "cell": {"a": 10.471, "b": 6.086, "c": 4.818}, "sites": [["Fe", "4a", 0, 0, 0], ["Fe", "4c", 0.22, 0.25, 0.4853], ["Si", "4c", 0.4025, 0.25, 0.9292], ["O", "4c", 0.0471, 0.25, 0.7076], ["O", "4c", 0.4072, 0.25, 0.2687], ["O", "8d", 0.1637, 0.5383, 0.2884]]}}, "measured": ["Measured at 293 K: a = 10.471 Å, b = 6.086 Å and c = 4.818 Å (Smyth, American Mineralogist 60, 1092, 1975; COD 9000469). The relaxed volume is 4.6% larger. In the measured cell, the relaxed fractional coordinates put every atom within 0.03 Å of its measured place."], "notes_on_the_results": {"notes": ["Relaxed Fe₂SiO₄: space group Pnma, 28 atoms in the primitive cell, 11.47 Å³ per atom, 4.21 g/cm³", "Neighbours: Fe1 has 6 O (4 at 2.15 and 2 at 2.28 Å) [FeO₆ octahedron, angles 72 to 108°]. Fe2 has 6 O at 2.08 to 2.34 Å [FeO₆ octahedron, uneven bonds, angles 69 to 116°]. Si has 4 O (1 at 1.64, 2 at 1.65 and 1 at 1.67 Å) [SiO₄ tetrahedron, angles 104 to 115°]. O1 has 1 Si at 1.67 Å and 3 Fe (2 at 2.15 and 1 at 2.16 Å). O2 has 1 Si at 1.64 Å and 3 Fe (2 at 2.15 and 1 at 2.28 Å). O3 has 1 Si at 1.65 Å and 3 Fe (1 at 2.08, 1 at 2.28 and 1 at 2.34 Å). The shortest Fe–Si distance is 2.80 Å, Fe–Fe 3.08 Å and Si–Si 3.78 Å.", "Formation energy: −2.235 eV per atom, from Fe's fitted energy, Si (space group Fd-3m) and O₂'s fitted energy.", "Magnetism: antiferromagnetic, with no net moment. Spins are parallel out to 3.37 Å, and opposed in all of the Fe1–Fe2 pairs at 3.67 Å and in all at 3.77 Å. The spins form alternating (001) layers, 2.4 Å apart. The moments within atomic spheres, whose radii are about 0.4 of each atom's shortest bond and so grow with it, are Fe1 ±3.46, Fe2 ±3.42, O1 ±0.04, O2 ±0.07 μB.", "This is the lowest state found from 38 collinear starts. On the structure relaxed from parallel spins, rougher runs with fewer k-points give the states these energies in meV per Fe, by the share of pairs that are opposed: this order (none of Fe1–Fe1 at 3.08 Å and all of Fe1–Fe2 at 3.67 Å), −18.5; half of Fe1–Fe1 at 3.08 Å and 3/4 of Fe1–Fe2 at 3.67 Å, −17.5; all of Fe1–Fe1 at 3.08 Å, half of Fe1–Fe2 at 3.67 Å and none of Fe1–Fe1 at 5.87 Å, −17.5; parallel, 0. With the full k-points, and relaxed only where that promised a gain, this state lies 18.5 meV per Fe below parallel spins. Relaxing this order promised next to no gain, so its structure is the one to which the parallel start relaxed. The list leaves out further states, from −17.4 up.", "Occupations of the d shells' natural orbitals, out of 1 for each spin, with U = 3.5 eV on Fe: Fe1, majority 1.00 × 3, 0.99 × 2 and minority 0.98, 0.12, 0.10, 0.03, 0.02; Fe2, majority 1.00 × 3, 0.99 × 2 and minority 0.99, 0.10 × 2, 0.04, 0.03.", "These electrons may settle in several states, and this is the lowest that a search found in this cell.", "Band gap (PBE+U): 2.51 eV, indirect, from the zone-boundary point k = (0, 0, 0.5) to Γ. The least direct gap is 2.58 eV, at Γ. Here k is in the reciprocal axes of the conventional cell."]}, "run_times": {"this_calculation": ["The learned potential PET-OMat, first guess at the structure, which DFT may not use (28 atoms): 15 s on 4 vCPUs (AMD EPYC).", "PBE+U single point, 42 runs: from 12 s (28 atoms, 16 k-points, light settings) to 4.5 min (28 atoms, 36 k-points, spin-polarised) on 4 vCPUs (AMD EPYC), summing to 35 min.", "PBE+U single point, 5 runs (spin-polarised): from 22 s (56 atoms, 12 k-points, light settings) to 76 s (28 atoms, 120 k-points) on 16 vCPUs (AMD EPYC), summing to 3.6 min.", "PBE+U search for the lowest filling of the orbitals, 2 runs (28 atoms, 8 k-points, spin-polarised, light settings): 19 s to 2.0 min each on 4 vCPUs (AMD EPYC).", "PBE+U relaxation, 2 runs (28 atoms, spin-polarised): 92 s (36 k-points, 7 steps) and 4.2 min (120 k-points, 6 steps) on 16 vCPUs (AMD EPYC).", "PBE+U single point with band energies, 3 runs (28 atoms, 120 k-points, spin-polarised): from 34 s (bands at 88 k-points) to 48 s (bands at 10 k-points) on 16 vCPUs, summing to 2.1 min.", "Together these used 5.6 vCPU-hours."]}}